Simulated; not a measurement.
{"formula": "Cu3Ta7O19", "space_group": "P6_3/m", "property": "Seebeck coefficient against doping and temperature", "of": {"carriers": "electrons"}, "method": {"name": "Boltzmann equation at a constant relaxation time, on HSE06's bands without spin–orbit coupling, as our own script fitted them to its levels and r²SCAN's", "program": "The DFT code and BoltzTraP2 26.3.1", "known_error": "In our only tests with gaps over 1 eV in r²SCAN, on three oxides and TiCoSb, whose gaps reach 2.2 eV, it fell short of all 14 measured coefficients, typically by a third. Those tests were with spin–orbit coupling. Our checks add no k-points between the lines that a note describes, so a value can occasionally be off by several times what they show, above all where many bands cross near an edge, as in a supercell."}, "notes": ["Each mass is that of one parabolic band with as many electrons and the same conductivity or Seebeck coefficient.", "The values without an axis are for grains of all orientations side by side.", "While one sign of carrier conducts, the coefficient depends on how the relaxation time changes with energy, and not on its length. The second set of values has scattering in proportion to the density of states, which in doped crystals missed measurements by more, nearly always falling short, and sometimes had the wrong sign.", "The highest power factor is sought among the dopings of 10¹⁷ to 10²¹ per cm³ that give the coefficient the carriers' own sign, and leave the Fermi level within 0.5 eV of the gap.", "Doping only moves the Fermi level in the static crystal's bands, which is crude at 10²¹ per cm³. Phonon drag and polarons are left out, and whether the crystal can be so doped or so heated isn't calculated.", "The remaining notes are on the crystal's structure and ground state.", "r²SCAN binds monovalent Cu in oxides too weakly against divalent Cu and the metal, by about 0.1 eV for each Cu atom in our test against measurement. So it makes Cu₂O unstable against CuO and Cu, though the real one is stable.", "r²SCAN puts Cu's and Ag's filled d levels too high, so such a compound's gap is typically 0.8 to 1.5 eV too narrow, and can close."], "caution": "Some of these results are doubtful; see the notes after them.", "structure": {"cell": {"a": 6.229, "c": 20.213}, "sites": [["Cu", "6g", 0.5, 0, 0], ["Ta", "2b", 0, 0, 0], ["Ta", "12i", 0.0295, 0.3354, 0.1566], ["O", "4e", 0, 0, 0.1623], ["O", "4f", "1/3", "2/3", 0.1376], ["O", "6h", 0.0749, 0.362, 0.25], ["O", "12i", 0.029, 0.2773, 0.0563], ["O", "12i", 0.0855, 0.4196, 0.6543]], "relaxed_in": "r²SCAN", "starting_structure": "a calculated one from the Materials Project"}, "values": {"net_doping_per_cm3": [1e+18, 1e+19, 1e+20, 1e+21], "seebeck_coefficient_microvolt_per_K": {"300 K": [-560, -363, -177, -42], "600 K": [-644, -446, -251, -76], "900 K": [-686, -487, -290, -102]}, "seebeck_coefficient_with_scattering_by_density_of_states_microvolt_per_K": {"300 K": [-512, -316, -135, -30], "600 K": [-598, -400, -208, -51], "900 K": [-644, -446, -250, -68]}, "seebeck_coefficient_by_axis_microvolt_per_K": {"a": {"300 K": [-558, -361, -174, -30], "600 K": [-636, -438, -242, -68], "900 K": [-677, -479, -282, -98]}, "c": {"300 K": [-563, -366, -180, null], "600 K": [null, null, null, null], "900 K": [null, null, null, null]}}, "conductivity_over_relaxation_time_1e18_per_ohm_m_s": {"300 K": [0.039, 0.39, 3.8, null], "600 K": [0.035, 0.35, 3.5, null], "900 K": [0.031, 0.31, 3.0, null]}, "conductivity_over_relaxation_time_by_axis_1e18_per_ohm_m_s": {"a": {"300 K": [0.028, 0.28, 2.7, 18], "600 K": [0.024, 0.24, 2.3, 17], "900 K": [0.02, 0.2, 2.0, 15]}, "c": {"300 K": [0.061, 0.61, 6.0, null], "600 K": [null, null, null, null], "900 K": [null, null, null, null]}}, "fermi_level_above_the_conduction_band_bottom_eV": {"300 K": [-0.1, -0.04, 0.03, 0.19], "600 K": [-0.26, -0.14, -0.02, 0.18], "900 K": [-0.45, -0.27, -0.08, 0.16]}, "conductivity_mass_in_electron_masses": {"300 K": [0.72, 0.73, 0.74, null], "600 K": [0.8, 0.8, 0.81, null], "900 K": [0.91, 0.91, 0.93, null]}, "seebeck_mass_in_electron_masses": {"300 K": [1.7, 1.7, 1.7, 1.4], "600 K": [1.6, 1.6, 1.6, 1.3], "900 K": [1.5, 1.5, 1.5, 1.2]}, "highest_power_factor_over_relaxation_time_1e10_W_per_m_K2_s": {"300 K": null, "600 K": null, "900 K": null}, "doping_at_that_power_factor_per_cm3": {"300 K": null, "600 K": null, "900 K": null}, "seebeck_coefficient_at_that_power_factor_microvolt_per_K": {"300 K": null, "600 K": null, "900 K": null}, "gap_of_these_bands_eV": 2.45}, "ground_state": {"method": "r²SCAN", "program": "dft", "energy_above_hull_meV_per_atom": 20, "magnetic_order": "none"}, "notes_on_the_results": {"notes": ["The bands are r²SCAN's, corrected by a fit to HSE06's own levels at 33 k-points. Near the edges the fit misses a point that is left out of it by about 3 meV, on average.", "The bands have a gap of 2.45 eV, against a gap of 1.40 eV in r²SCAN.", "These bands leave out spin–orbit coupling, which in so large a cell could need more than the 108 GiB of memory that we gave a run. It would change the coefficient wherever it splits or moves a band's edge. In the DFT code's r²SCAN, the bands have a gap of 1.36 eV with it, and a gap of 1.40 eV without.", "The sums count the calculated bands' states within 1.2 eV of the band edges, with BoltzTraP2's limit on the Fermi function's argument (fd._FD_XMAX) set to 60. For the second set, our script finds the mean squared velocity at each energy in bins of 0.005 meV, on up to eight randomly shifted k-meshes.", "BoltzTraP2 interpolated the bands from 468 k-points that symmetry leaves distinct, and misses further points near the edges by about 1 meV. The crystal's lattice planes lie up to 20.2 Å apart, so each k-point near a band edge was put on a line of 16 across the zone, at right angles to those planes. As a check, the sums were repeated with lines of half as many, and with a Fourier series that is smoother from one line to the next, each time with other random shifts. That changes the given tables of Seebeck coefficients and conductivities by 5% or less, with a coefficient's size taken as at least 86 μV/K and at most 500. Any that it changes by over 5%, or doesn't give, is null, as is an axis's coefficient wherever its conductivity is. So is any mass or power factor that rests on one, or itself changes by over 10%, or whose best doping isn't settled."]}, "run_times": {"this_property": ["r²SCAN single point with band energies, 7 runs (58 atoms, 32 k-points): from 15 s (bands at 3 k-points) to 73 s (bands at 59 k-points) on 16 vCPUs (AMD EPYC), summing to 3.9 min.", "Gaussian-process model of a hybrid's correction to the bands, 3 runs: 2 s each on 4 vCPUs (AMD EPYC), summing to 6 s.", "HSE06 single point with band energies, 5 runs (58 atoms, 9 k-points, bands at 6 k-points, light settings): 39 to 44 s each on 32 vCPUs (AMD EPYC), summing to 3.4 min.", "r²SCAN single point with band energies, 6 runs (58 atoms, 32 k-points): from 59 s (bands at 55 k-points) to 2.3 min (bands at 54 k-points) on 16 vCPUs (Intel Xeon), summing to 11 min.", "BoltzTraP2, band interpolation and Boltzmann transport, 3 runs (58 atoms, 20 bands): from 21 s (260 irreducible k-points) to 49 s (468 irreducible k-points) on 4 vCPUs (AMD EPYC), summing to 1.8 min.", "Together these used 6.0 vCPU-hours."]}}